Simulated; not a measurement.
{"material": "amorphous Zr₅₃La₂₆Ti₁₂Si₉ oxide", "nominal_atomic_percent": {"La": 9.06, "O": 65.16, "Si": 3.14, "Ti": 4.18, "Zr": 18.47}, "how_its_cells_were_made": "The learned potential PET-MAD-S 1.6 cooled 6 melts of about 100 atoms (starting temperature 3800 to 4400 K) at 83 to 98 K/ps, with its pressure corrected to DFT's, to 45% of their starting temperature, and then to 300 K in a few ps. VASP, in r²SCAN+rVV10 without spin, then relaxed each glass's atoms and volume at 0 K. Springs kept the hot anions from pairing. So fast a quench leaves more disorder than a real glass has, and the composition may really crystallise or unmix.", "cell": "Number 3 of 6. One cell's values scatter about the glass's.", "atoms_in_the_cell": {"La": 10, "O": 67, "Si": 3, "Ti": 4, "Zr": 19}, "structure": {"method": "A learned potential's quench, last relaxed in r²SCAN+rVV10 by our DFT code.", "cubic_cell_side_angstrom": 11.071, "positions_angstrom": {"La": [[9.82, 5.3, 10.42], [5.17, 9.98, 4.68], [2.31, 5.29, 7.85], [9.48, 10.44, 10.1], [3.84, 2.36, 2.69], [1.75, 10.33, 3.28], [9.51, 10.52, 5.95], [7.55, 2.6, 3.87], [9.99, 4.48, 6.43], [2.72, 2.06, 9.32]], "O": [[5.01, 1.12, 0.92], [8.23, 5.85, 5.56], [4.15, 3.74, 8.46], [9.83, 0.96, 7.99], [2.93, 5.98, 5.41], [10.34, 6.32, 3.49], [0.75, 0.84, 5.33], [0.52, 5.82, 1.11], [5.28, 5.05, 6.0], [2.05, 7.83, 7.5], [0.74, 6.58, 9.51], [3.8, 8.03, 4.0], [4.23, 10.13, 2.51], [6.79, 9.12, 9.44], [2.99, 9.12, 9.77], [8.39, 2.67, 6.14], [4.29, 0.08, 6.68], [2.48, 9.6, 5.61], [5.13, 8.94, 0.39], [7.47, 10.59, 4.1], [6.96, 3.87, 10.7], [3.04, 2.67, 6.41], [6.4, 5.18, 3.55], [3.28, 0.77, 4.29], [2.35, 9.28, 1.17], [10.95, 8.69, 6.1], [2.03, 3.92, 2.25], [5.95, 7.5, 2.4], [6.84, 6.86, 8.26], [7.49, 0.03, 7.13], [8.59, 8.11, 2.66], [6.05, 7.42, 5.48], [1.23, 7.99, 3.4], [10.38, 0.26, 1.07], [0.15, 3.38, 4.5], [9.03, 4.27, 3.19], [0.26, 1.57, 10.0], [8.58, 7.54, 10.29], [5.85, 1.82, 7.9], [5.93, 6.55, 10.8], [7.44, 0.93, 9.8], [9.63, 1.18, 4.02], [10.57, 3.24, 1.07], [4.41, 4.32, 0.13], [7.97, 9.89, 0.84], [4.34, 0.24, 9.58], [4.82, 9.02, 7.85], [0.9, 1.53, 2.81], [5.37, 2.43, 4.73], [0.63, 3.1, 7.8], [4.05, 5.79, 2.37], [6.78, 4.19, 7.8], [6.01, 3.19, 2.03], [0.26, 9.19, 9.29], [1.94, 0.4, 7.75], [7.97, 1.37, 1.83], [1.85, 4.1, 10.14], [9.41, 3.24, 8.96], [0.5, 6.16, 6.44], [3.07, 7.02, 0.23], [10.4, 9.75, 3.46], [8.94, 8.73, 7.95], [10.78, 8.48, 0.91], [9.57, 6.04, 8.22], [2.3, 1.07, 0.62], [4.21, 6.26, 8.79], [7.9, 5.96, 1.35]], "Si": [[7.86, 7.97, 8.89], [0.06, 1.8, 4.2], [10.67, 2.22, 8.66]], "Ti": [[10.58, 8.04, 2.66], [0.41, 1.64, 0.89], [2.62, 0.97, 6.03], [6.74, 6.09, 6.54]], "Zr": [[3.8, 10.64, 0.4], [4.67, 6.23, 4.37], [2.86, 9.68, 7.7], [5.93, 5.13, 1.45], [2.51, 5.06, 0.64], [4.76, 7.95, 9.64], [1.3, 8.15, 10.73], [6.75, 1.95, 0.43], [5.06, 3.1, 6.58], [0.0, 4.5, 2.63], [5.6, 4.82, 9.41], [7.23, 8.01, 0.88], [7.86, 2.11, 7.95], [8.23, 6.14, 3.42], [5.88, 10.83, 8.29], [10.84, 7.63, 7.86], [3.97, 8.0, 1.92], [8.74, 10.64, 2.56], [1.71, 7.63, 5.39]]}}, "density": {"method": "The volume that VASP's r²SCAN+rVV10 gave after the learned potential's quench.", "known_error": "It was 4% from the measured density (root mean square) in 45 oxide glasses and dense films.", "g_per_cm3": 5.47}, "thermal_conductivity": {"method": "Calculated by the harmonic theory of Allen and Feldman, in r²SCAN+rVV10 without spin, by our plane-wave PAW DFT code. That relaxed the cell's atoms again at its volume, to 0.003 eV/Å, and found its force constants by perturbation theory, at 500 eV and Γ. They were interpolated to 4×4×4 wavevectors, with the long-ranged forces of the Born charges. A mode's diffusivity sums its couplings to the others by the heat flux, and we gave that sum's delta function a Gaussian's standard deviation of 1.1 meV, which is four spacings of the lower half of the modes. The modes have Bose–Einstein statistics, and the structure is frozen at every temperature. Anharmonicity, the long free paths of sound waves, any electrons' heat and a film's interfaces are left out.", "known_error": "It usually reads low, and it failed its check on films. For about 55 bulk oxide glasses at room temperature, it gave a median 0.8 of the measured value, and 0.65 to 1.1 for eight in ten. About a quarter of those were measured as diffusivities, which we multiplied by our own heat capacities. For 19 oxide and nitride films the median was 0.8 too, but that range was 0.5 to 1.6, and it predicted the changes between one laboratory's films no better than assuming none. In–Zn and In–Ga–Zn oxides read 0.45 to 0.75, and no oxide of Hf or Zr could be checked. Other temperatures are nearly unchecked, and the cold values can be much lower still, as Si₃N₄'s was at 100 K.", "at_300_k_w_per_m_k": 0.886, "along_x_y_and_z_at_300_k_w_per_m_k": [0.874, 0.893, 0.891], "by_temperature_w_per_m_k": {"100 K": 0.439, "150 K": 0.612, "200 K": 0.737, "250 K": 0.825, "300 K": 0.886, "400 K": 0.961, "500 K": 1.0, "600 K": 1.03}}, "dielectric_response": {"method": "Perturbation theory in r²SCAN+rVV10 by our DFT code, on a shifted 2×2×2 mesh, with the ions' part from the harmonic modes at Γ. One soft mode can dominate that part in a cell.", "known_error": "These weren't themselves checked against measurements. In 356 oxide cells both constants were a median 2% above those of a method in VASP, whose static constant erred by about 25% against measured oxides. That one was 1.6 to 1.8 times too high for five of nine films with much La or Zr, and only 0.4 to 0.6 of the four highest measured constants, those of Nb₂O₅, SrTa₂O₆, LaLuO₃ and a bismuth borate.", "electronic_dielectric_constant": 4.44, "static_dielectric_constant": 23.8, "mean_born_charges_e": {"La": 4.36, "O": -2.49, "Si": 3.44, "Ti": 4.64, "Zr": 4.96}}, "run_times": ["r²SCAN+rVV10 relaxation, perturbation theory with a field and Allen–Feldman sums in our DFT code (103 atoms): 592 s on 16 vCPUs (AMD EPYC)."]}